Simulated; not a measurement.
{"formula": "Y7FeCl12", "space_group": "R-3", "property": "refractive index and optical absorption", "method": {"name": "r²SCAN+rVV10 by independent particles, moved to HSE06's gap, without excitons, local fields, phonons or spin–orbit coupling", "program": "dft", "known_error": "We have no test on magnets, and in our tests on 54 other crystals with direct gaps over 1.2 eV, it missed the refractive index measured below the gap by 3% on average."}, "notes": ["HSE06 can hold up moments and open a false gap in a compound that is really a metal, as many with one d electron or a mixed valence are.", "The onsets share the error of HSE06's gap. In our tests on 44 magnetic insulators of 3d metals, HSE06 missed the measured gap, mostly an edge of absorption, by 0.7 eV on average, and was usually too wide.", "The remaining notes are on the crystal's structure and ground state.", "Without a U, the gap in r²SCAN+rVV10 of a compound with moments on an open d shell can be several times too narrow.", "r²SCAN+rVV10 can choose the wrong magnetic order, or give one to a crystal that really has none.", "r²SCAN puts the magnetic metals Cr, Fe and Co too low in energy beside many of their compounds, so this crystal's energy above the hull may be too high."], "caution": "Some of these results are doubtful; see the notes after them.", "structure": {"cell": {"a": 13.879, "c": 9.65}, "sites": [["Y", "3a", 0, 0, 0], ["Y", "18f", 0.0422, 0.1675, 0.3494], ["Fe", "3b", 0, 0, 0.5], ["Cl", "18f", 0.0204, 0.5844, 0.1597], ["Cl", "18f", 0.0464, 0.176, 0.8437]], "relaxed_in": "r²SCAN+rVV10", "starting_structure": "a guess, made by putting other elements into another crystal's structure, and relaxing or resizing it with learned potentials"}, "values": {"refractive_index_at_long_wavelengths": 2.72, "electronic_permittivity": 7.42, "refractive_index_at_589_nm": 2.54, "refractive_index_at_589_nm_by_polarisation": {"across c": 2.61, "along c": 2.4}, "birefringence_at_long_wavelengths": 0.456, "birefringence_at_589_nm": 0.273, "abbe_number": null, "onset_of_direct_absorption_at_1_per_μm_eV": 0.57, "onset_above_band_gap_eV": 0.02, "onset_of_direct_absorption_at_10_per_μm_eV": 0.83, "direct_absorption_at_589_nm_per_μm": 8.7, "efficiency_of_an_ideal_solar_cell_0.5_μm_thick_by_direct_absorption_percent": 15.9}, "ground_state": {"method": "r²SCAN+rVV10", "program": "dft", "energy_above_hull_meV_per_atom": 40, "magnetic_order": "antiferromagnetic"}, "notes_on_the_results": {"notes": ["Every transition is moved up by 0.30 eV, which makes the least direct gap 0.56 eV, as in HSE06. That is also its band gap, to within 0.02 eV.", "The transition across r²SCAN+rVV10's least direct gap is weak: its Kane energy 2|p|²/m is 0.03 eV, as a mean over polarisations (0.04 across c and 0.00 along c). No transition at that point up to 3.0 eV higher has a mean Kane energy of 1 eV.", "Some polarisation reaches 1 per μm at 0.56 eV, and at 0.72 eV all of them do, a spread of 0.16 eV. By axis, it is first reached at 0.56 eV across c and 0.60 eV along c.", "Up to 8 eV, the mean ε₂, smoothed by 0.1 eV, has peaks of 6.4 at 0.9 eV, 3.2 at 2.4 eV and 6.1 at 4.3 eV.", "Light of 589 nm lies above the direct gap, so the index there is the real part of a complex one, which we haven't tested and which can change fast with the wavelength. The mean index doesn't rise from 656 nm to 486, where it is 2.50 and 2.29, so it has no Abbe number.", "Sunlight (AM1.5G) offers 65.0 mA/cm² above the band gap of 0.55 eV, of which a film 500 nm thick on a mirror, with no reflection at its front, absorbs 61.3. With only the radiative loss of a perfect absorber with that gap, a film's efficiency would be 15.9%. That is as uncertain as the absorption near the edge.", "The shift exceeds the gap that it corrects, so the strength of the absorption near the edge is uncertain. Where that absorption is strong, the index is uncertain too, even at long wavelengths. In a magnet one shift for all transitions is crude, and those within an ion's own shell, which colour many such crystals, are missing. Its magnetic order, with its orbitals, has less symmetry than the given structure, and so adds to any difference between polarisations. Domains, or warmth, would average that part out.", "The order of its spins splits polarisations that the given structure makes alike, so the spread of the onsets is unsure, and the birefringence may owe something to that order.", "The remaining notes are on the crystal's structure and ground state.", "In its magnetic order, a distortion strains the crystal by up to 0.8% and shifts atoms by up to 0.03 Å, which is averaged out in the structure that is given."]}, "run_times": {"this_property": ["HSE06 single point with band energies, 2 runs (40 atoms, 6 k-points, spin-polarised): 3.2 min (bands at 7 k-points) and 6.0 min (bands at 8 k-points) on 32 vCPUs (Intel Xeon).", "PBEsol+U single point, 6 runs (40 atoms, 4 k-points, spin-polarised): 21 s to 1.8 min each on 4 vCPUs (Intel Xeon), summing to 4.7 min.", "PBEsol+U search for the lowest filling of the orbitals (40 atoms, 4 k-points, spin-polarised, light settings): 74 s on 4 vCPUs (Intel Xeon).", "HSE06 single point (40 atoms, 6 k-points, spin-polarised): 1.9 min on 32 vCPUs (Intel Xeon).", "r²SCAN+rVV10 single point with independent-particle optics (40 atoms, 48 k-points, 24-point k-mesh for the optics, 448 bands, k·p interpolation between the k-points, spin-polarised): 3.7 min on 16 vCPUs (AMD EPYC).", "r²SCAN+rVV10 single point with independent-particle optics (40 atoms, 48 k-points, 1 k-point for the optics, 130 empty bands, spin-polarised): 16 min on 16 vCPUs (Intel Xeon).", "Together these used 12 vCPU-hours."]}}